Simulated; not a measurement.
{"formula": "Sr2PdAuIn4", "space_group": "Amm2", "property": "Bader charges", "method": {"name": "r²SCAN, with Bader's analysis of the density", "program": "our DFT code", "known_error": "In our tests on over 100 crystals, our DFT code's and VASP's mean charges of an element differed by 0.01 e in the median, and by about 0.3 e at most, in perchlorates, where our DFT code's match a calculation with all the electrons."}, "notes": ["A Bader charge is not an oxidation state: in a salt it's usually smaller, and in an alloy it also counts how the atoms share the space.", "Our own script averages the atoms' charges, and gives any maximum of the density on a bond between two like atoms of a non-metal or metalloid to those atoms.", "Electrons between the atoms, as in an electride, count as an atom's unless the density has a maximum there.", "The values leave out spin–orbit coupling."], "values": {"mean_charges_e": {"Sr": 1.37, "Pd": -1.07, "Au": -1.31, "In": -0.09}, "mean_basin_volumes_Å3": {"Sr": 19.9, "Pd": 25.1, "Au": 28.5, "In": 27.1}}, "structure": {"cell": {"a": 7.871, "b": 4.593, "c": 11.173}, "sites": [["Sr", "2a", 0, 0, 0], ["Sr", "2b", 0.5, 0, 0.1273], ["Pd", "2a", 0, 0, 0.2793], ["Au", "2b", 0.5, 0, 0.8435], ["In", "4c", 0.1916, 0, 0.711], ["In", "4c", 0.2996, 0, 0.4134]], "relaxed_in": "r²SCAN", "starting_structure": "a calculated one from the Open Quantum Materials Database"}, "ground_state": {"method": "r²SCAN", "program": "our DFT code", "energy_above_hull_meV_per_atom": 4, "magnetic_order": "none"}, "run_times": {"this_property": ["Our DFT code, r²SCAN single point with Bader charges (8 atoms, 480 k-points): 43 s on 4 vCPUs (AMD EPYC)."]}}